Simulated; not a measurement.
{"formula": "Ba2BiFeS5", "space_group": "Pnma", "property": "relaxed structure and ground state", "method": {"name": "PBEsol", "program": "dft", "in_general": "The crystal is relaxed with density functional theory in a plane-wave PAW code, using PBEsol, a GGA functional, with spin. DFT starts from a learned potential's guess (PET-MAD or PET-OMat) where that lies near the starting structure, and from the starting structure too where the guess goes far. A few collinear magnetic orders are tried wherever a moment survives, and the relaxation keeps the starting symmetry unless such an order lowers it. All this is at 0 K, for perfectly ordered crystals, without zero-point energy, spin–orbit coupling, a Hubbard U or long-range dispersion forces.", "caveats": ["Spin–orbit coupling, which is left out, may narrow or close this gap. In our tests on 266 insulators with bismuth, pooled over methods from PBE and r²SCAN to hybrids and G₀W₀, it took 0.45 eV off the gap in the median, and up to 1.7."]}, "values": {"volume_Å3_per_atom": 25.12, "density_g_per_cm3": 5.14, "formation_energy_eV_per_atom": -1.212, "band_gap_eV": 0.65, "least_direct_gap_eV": 0.65, "magnetic_order": "antiferromagnetic", "net_spin_moment_μB_per_formula_unit": 0.0, "largest_atomic_spin_moment_μB": 3.13}, "structure": {"cell": {"a": 11.931, "b": 8.847, "c": 8.568}, "sites": [["Ba", "8d", 0.1778, 0.0116, 0.1122], ["Bi", "4c", 0.4882, 0.25, 0.9553], ["Fe", "4c", 0.4054, 0.25, 0.3297], ["S", "4c", 0.0044, 0.25, 0.9559], ["S", "4c", 0.2237, 0.25, 0.3845], ["S", "4c", 0.2828, 0.25, 0.8674], ["S", "8d", 0.0536, 0.5466, 0.6851]], "relaxed_in": "PBEsol", "starting_structure": "a measured one from the Crystallography Open Database", "before_relaxation": {"space_group": "Pnma", "cell": {"a": 12.121, "b": 8.913, "c": 8.837}, "sites": [["Ba", "8d", 0.1774, 0.0089, 0.1166], ["Bi", "4c", 0.4827, 0.25, 0.9673], ["Fe", "4c", 0.4052, 0.25, 0.3279], ["S", "4c", 0.0054, 0.25, 0.963], ["S", "4c", 0.2249, 0.25, 0.3835], ["S", "4c", 0.2854, 0.25, 0.8737], ["S", "8d", 0.0552, 0.5457, 0.6815]]}}, "measured": ["Measured at an unlisted temperature: a = 12.121 Å, b = 8.913 Å and c = 8.837 Å (Geng et al., Inorganic Chemistry, 2011; COD 4324723). The relaxed volume is 5.3% smaller. In the measured cell, the relaxed fractional coordinates put every atom within 0.13 Å of its measured place."], "notes_on_the_results": {"notes": ["Relaxed Ba₂BiFeS₅: space group Pnma, 36 atoms in the primitive cell, 25.12 Å³ per atom, 5.14 g/cm³", "Neighbours: Ba has 8 S at 3.19 to 3.28 Å [1 more S at 3.98 Å]. Bi has 6 S at 2.56 to 3.13 Å [1 more S at 3.53 Å]. Fe has 4 S (1 at 2.18, 1 at 2.22 and 2 at 2.24 Å) [FeS₄ tetrahedron]. S1 has 1 Fe at 2.18 Å and 4 Ba (2 at 3.23 and 2 at 3.24 Å). S2 has 1 Fe at 2.22 Å, 1 Bi at 3.13 Å and 4 Ba (2 at 3.19 and 2 at 3.25 Å). S3 has 1 Bi at 2.56 Å and 4 Ba (2 at 3.22 and 2 at 3.23 Å). S4 has 1 Fe at 2.24 Å, 2 Bi at 2.71 and 2.99 Å and 2 Ba at 3.28 Å. The shortest Bi–Fe distance is 3.36 Å and Ba–Fe 3.49 Å.", "Formation energy: −1.212 eV per atom, from bcc Ba (space group Im-3m), rhombohedral Bi (space group R-3m), hcp Fe (space group P6_3/mmc, antiferromagnetic in PBEsol, unlike the real metal; PBEsol puts this form 37 meV per atom lower than bcc Fe) and orthorhombic S₈ (space group Fddd).", "Magnetism: antiferromagnetic, with no net moment. Spins are opposed in all of the Fe–Fe pairs at 5.76 Å and in half at 6.12 Å. The moments within atomic spheres, whose radii are about 0.4 of each atom's shortest bond and so grow with it, are Fe ±3.13, S1 ±0.18, S2 ±0.15, S4 ±0.13 μB.", "This is the lowest state found from ten collinear starts. On the structure relaxed from parallel spins, rougher runs with fewer k-points give the states these energies in meV per Fe, by the share of Fe–Fe pairs that are opposed: this order (all at 5.78 Å and half at 6.12 Å), −47; half at 5.78 Å and half at 6.12 Å, −44; all at 5.78 Å and none at 6.12 Å, −37; none at 5.78 Å and half at 6.12 Å, −37; parallel, 0. With each relaxed and with the full k-points, this state lies 47 meV per Fe below parallel spins. The list leaves out further states, from −33 up.", "Band gap (PBEsol): 0.65 eV, direct. That is in the zone of the magnetic cell, which is twice as large as the crystal's primitive cell and folds its bands. Spin–orbit coupling, which is left out, may narrow or close this gap. In our tests on 266 insulators with bismuth, pooled over methods from PBE and r²SCAN to hybrids and G₀W₀, it took 0.45 eV off the gap in the median, and up to 1.7."]}, "run_times": {"this_calculation": ["The learned potential PET-OMat, first guess at the structure, which DFT may not use (36 atoms): 11 s on 4 vCPUs (AMD EPYC).", "PBEsol single point, 3 runs (36 atoms): from 40 s (3×3×3 k-mesh, light settings) to 49 s (18 k-points, spin-polarised) on 4 vCPUs (Intel Xeon), summing to 2.2 min.", "PBEsol single point, 12 runs (spin-polarised): from 14 s (36 atoms, 3×3×3 k-mesh, light settings) to 2.2 min (72 atoms, 32 k-points) on 16 vCPUs, summing to 8.2 min.", "PBEsol relaxation, 2 runs (spin-polarised, 6 steps): 30 s (36 atoms, 24 k-points) and 1.7 min (72 atoms, 12 k-points) on 16 vCPUs.", "PBEsol single point with band energies, 2 runs (72 atoms, 32 k-points, spin-polarised): 3.0 min (bands at 15 k-points) and 4.9 min (bands at 59 k-points) on 16 vCPUs (Intel Xeon).", "Together these used 5.0 vCPU-hours."]}}